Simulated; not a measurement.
{"formula": "Ca4SmO(BO3)3", "space_group": "Cm", "property": "elastic stiffness", "method": {"name": "r²SCAN, from the stresses under strains of about 1% with the atoms relaxed, at 0 K", "program": "our DFT code", "known_error": "In our tests of r²SCAN on semiconductors and insulators without moments, the bulk modulus was typically 6% from the measured one (167 crystals), and the shear modulus 4%, mostly too high (57)."}, "notes": ["The constants are the independent ones, in Voigt's notation, with x along a and y in the plane of a and b.", "The first three moduli are a polycrystal's, as Hill's means of Reuss's and Voigt's bounds, and they give the sound speeds and the Debye temperature. The hydrostatic bulk modulus is a single crystal's, in the limit of zero pressure. The minimum conductivity is Cahill's estimate of what vibrations alone would carry in the same solid fully disordered, at high temperature, and isn't the crystal's.", "An elastically stable crystal can still have unstable vibrations.", "With 4f held in the core, any softening from those electrons' order or their response to a strain is left out. In our tests on 19 such crystals of trivalent lanthanides, eight of them elements, the bulk modulus was typically 4% from the measured one.", "The remaining notes are on the crystal's structure and ground state.", "Sm is calculated as trivalent, with its 4f electrons held in the core, so their moment and levels are left out. Its PAW file is pslibrary's, regenerated with an added f projector that was set by agreement with VASP.", "Sm's empty 4f level may really lie below the conduction band, and narrow the gap.", "The gap in r²SCAN is usually too narrow, unless a real 4f level lies inside it."], "values": {"bulk_modulus_GPa": 107, "shear_modulus_GPa": 41.7, "young_modulus_GPa": 111, "poisson_ratio": 0.33, "elastically_stable": true, "elastic_constants_GPa": {"C11": 172, "C12": 68.4, "C13": 85.5, "C22": 175, "C23": 70.5, "C33": 167, "C44": 27.2, "C55": 44.4, "C66": 46.1, "C15": 2.0, "C25": 0.0, "C35": 4.9, "C46": 0.7}, "density_g_per_cm3": 3.69, "hydrostatic_bulk_modulus_GPa": 107, "bulk_modulus_bounds_GPa": [107, 107], "shear_modulus_bounds_GPa": [40.6, 42.8], "universal_anisotropy_index": 0.28, "bulk_over_shear_modulus": 2.56, "young_moduli_along_x_y_z_GPa": [121, 137, 115], "linear_compressibilities_along_x_y_z_per_TPa": [2.98, 3.3, 3.08], "longitudinal_sound_speed_km_per_s": 6.64, "transverse_sound_speed_km_per_s": 3.36, "mean_sound_speed_km_per_s": 3.77, "debye_temperature_K": 482, "minimum_lattice_thermal_conductivity_W_per_m_K": 1.4}, "structure": {"cell": {"a": 8.093, "b": 15.981, "c": 3.574, "beta": 101.35}, "sites": [["Ca", "4b", 0, 0.1129, 0], ["Ca", "4b", 0.1242, 0.3176, 0.331], ["Sm", "2a", 0.3578, 0, 0.6705], ["B", "2a", 0.7355, 0, 0.3736], ["B", "4b", 0.3106, 0.1944, 0.7558], ["O", "2a", 0.1822, 0, 0.0901], ["O", "2a", 0.5618, 0, 0.2762], ["O", "4b", 0.1543, 0.1708, 0.5578], ["O", "4b", 0.3215, 0.4252, 0.4222], ["O", "4b", 0.3273, 0.269, 0.9502], ["O", "4b", 0.4496, 0.1437, 0.7547]], "relaxed_in": "r²SCAN", "starting_structure": "a measured one from the Crystallography Open Database"}, "ground_state": {"method": "r²SCAN", "program": "our DFT code", "energy_above_hull_meV_per_atom": 0, "magnetic_order_without_4f_moments": "none"}, "run_times": {"this_property": ["Our DFT code, r²SCAN relaxation in a fixed cell for the elastic constants, 8 runs (18 atoms, 81 k-points): from 60 s (5 steps) to 4.5 min (7 steps) on 4 vCPUs, summing to 14 min.", "Our DFT code, r²SCAN relaxation in a fixed cell for the elastic constants (18 atoms, 81 k-points, 7 steps): 25 s on 16 vCPUs (AMD EPYC).", "Together these used 61 vCPU-minutes."]}}